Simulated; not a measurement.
{"material": "amorphous SiO₂/largely crystalline HfO₂ with an oxide layer of 75% Sr and 25% Ti", "family": "dipole layers between amorphous silica and largely crystalline hafnia", "design": {"dopant": "Ti", "codopant": "Sr", "share": 75}, "added_cations_1e14_per_cm2": {"Sr": 5.44, "Ti": 1.81}, "method": "Learned potentials made this structure. NEP89 quenched the two films, and PET-MAD relaxed them, and then, with every mass set to 25 u, melted the middle of the stack at 5000 K, held it at 3200 K for 4.5 ps, cooled it to 1400 K in 9 ps and then to 100 K, and relaxed it. r²SCAN at 500 eV (PAW, Γ point, dipole correction) then relaxed it for up to 12 steps, towards 0.12 eV/Å. Atoms tagged 0 stayed where the potentials put them, and those tagged 2 moved as one body. The undoped stacks' and crystalline oxides' values were calculated beforehand in the DFT code, with the same PAW files. A threshold shift is the vacuum step of a blank, which is the same stack with a layer of HfO₂, less this stack's.", "check_against_measurements": "This method missed its check: for six elements, differences between mean shifts were 0.32 V off, where 0.25 was allowed and predicting no change gives 0.44. That supports a large change's direction, and not its size. The other quantities are unchecked. Measured with Sr alone, in other stacks: the most negative of five caps of unknown dose (Kirsch et al., Applied Physics Letters, 2008), whose shifts were 0.25 to 0.6 V in size (Sivasubramani et al., VLSI Symposium 2007). Measured with Ti alone, in other stacks: about +0.25 V for 1 nm of its oxide (Maeng et al., Applied Physics Letters 96, 082905, 2010).", "limits": "There is no silicon channel, gate metal or fixed charge, and the layer was put at the interface by hand. The potentials have no explicit long-range electrostatics. PET-MAD's energies favour large dipoles more than r²SCAN's do, so it probably exaggerates differences between layers. The slab's free faces can set its gap. The melt's height is fixed by an assumed volume for each oxide, which the added thickness mostly repeats.", "note": "This is one small glass. Its step scatters from glass to glass by 0.6 to 1.2 V, depending on the layer, so only the mean of many is a prediction. A state's shares are as the DFT code divides it among the atoms, and another division would give other shares.", "zero_of_the_shifts": "The blank only adds HfO₂ to HfO₂, which should shift nothing, yet its vacuum step lies 0.26 ± 0.05 V from that of the stack with no layer, for an unknown cause. So the zero of these shifts is unsure by about that much, and those from the blank were mostly more negative than the measured ones.", "threshold_shift_of_all_cells_V": {"mean": -0.927, "standard_error": 0.08, "cells": 128, "mean_from_the_stack_with_no_layer": -0.662}, "r2SCAN": {"vacuum_step_hafnia_less_silica_eV": -0.534, "slab_gap_eV": 4.062, "highest_filled_state_shares": {"O": 0.93, "Si": 0.02, "Hf": 0.01, "Ti": 0.03, "Sr": 0.01}, "lowest_empty_state_shares": {"O": 0.28, "Si": 0.0, "Hf": 0.08, "Ti": 0.63, "Sr": 0.01}, "threshold_shift_V": -1.051, "largest_force_left_eV_per_angstrom": 0.081, "dopants": {"Sr": {"effective_coordination_number": 5.57, "oxygen_bond_angstrom": 2.553, "share_of_its_oxygens_on_Si": 0.39, "share_of_its_oxygens_on_Hf": 0.68}, "Ti": {"effective_coordination_number": 3.95, "oxygen_bond_angstrom": 1.859, "share_of_its_oxygens_on_Si": 0.11, "share_of_its_oxygens_on_Hf": 0.67}}, "Si_O_Si_bridges": 43, "oxygens_on_one_Si": 10, "O_O_bonds": 0}, "structure_from_the_learned_potentials": {"cell_angstrom": [10.5, 10.5, 29.0], "elements": "O O Si O O O O Si O O O Si O O O Si O Si Si O O O O O O O Si O Si Si O O O Si O O Si O Si O Si O O O O Si O O Si O Si O O O O Si O O Si O O Si Si O O Si Si O Si Si O O O Hf O Hf O Hf Hf Hf Hf Hf O O O O O Hf O O O O O O O Hf O Hf O Hf O Hf O O Hf O Hf O Hf O O O Hf O O O O Hf O O O O O Hf O Hf Hf O O O Hf O Hf O O O O Hf O Hf O O O O Ti O O O O Sr Sr O Sr O O Ti O O Sr O Sr Sr", "tags": "011101100111100111110100110110010101000001100110000011000111101100001101111222121222221211121211222122211122121111222122121211211211111122222121111111111111111111", "positions_angstrom": [[8.967, 6.445, 8.195], [0.219, 9.036, 12.861], [3.051, 3.635, 11.636], [4.864, 6.757, 9.792], [9.405, 0.626, 8.081], [7.719, 8.51, 12.649], [9.12, 4.767, 10.213], [9.169, 3.607, 6.326], [5.308, 5.463, 5.367], [0.091, 4.677, 12.424], [5.939, 9.516, 14.417], [7.41, 7.142, 11.828], [3.656, 7.904, 11.805], [7.286, 8.563, 7.959], [1.901, 3.538, 7.608], [0.804, 10.33, 12.046], [8.632, 0.665, 10.584], [2.067, 4.354, 8.993], [9.66, 10.47, 9.557], [2.938, 9.424, 9.72], [4.008, 9.13, 7.448], [3.688, 4.625, 9.029], [6.119, 5.39, 7.8], [0.86, 5.498, 8.868], [4.828, 10.363, 11.34], [7.394, 0.732, 12.893], [3.455, 10.267, 8.443], [8.306, 5.897, 12.337], [3.493, 9.431, 11.226], [6.698, 5.622, 6.248], [3.082, 10.198, 5.286], [0.528, 0.084, 10.455], [2.336, 0.606, 7.619], [7.305, 9.752, 13.649], [7.866, 4.524, 5.901], [0.304, 0.98, 13.076], [9.377, 0.523, 6.454], [7.292, 7.122, 5.892], [1.704, 3.716, 6.005], [3.676, 7.601, 5.152], [1.979, 0.696, 6.025], [2.43, 10.15, 12.19], [5.878, 6.702, 12.173], [3.804, 6.419, 7.332], [4.608, 0.813, 8.966], [6.146, 4.738, 16.513], [6.454, 1.886, 10.696], [8.884, 2.026, 6.002], [8.414, 7.812, 8.869], [9.402, 3.874, 7.911], [4.685, 5.792, 8.523], [0.396, 0.261, 5.877], [1.897, 3.648, 10.448], [3.747, 5.163, 11.678], [2.661, 4.949, 5.443], [9.754, 5.168, 8.816], [0.123, 4.007, 5.644], [8.419, 3.058, 12.048], [7.792, 1.623, 11.573], [4.932, 4.621, 15.441], [7.655, 7.406, 10.257], [7.172, 8.71, 6.325], [9.146, 4.561, 11.81], [4.062, 2.444, 11.104], [8.358, 9.813, 5.956], [4.127, 9.036, 5.831], [3.829, 6.07, 5.749], [2.122, 2.226, 5.449], [4.504, 6.541, 11.358], [4.984, 1.284, 10.488], [5.762, 9.239, 5.659], [9.555, 8.869, 9.287], [1.794, 1.865, 18.563], [7.602, 3.009, 18.681], [3.414, 2.269, 16.609], [3.878, 9.374, 22.313], [0.376, 5.493, 23.793], [2.125, 1.538, 23.416], [0.504, 8.154, 17.63], [7.373, 4.13, 22.323], [5.419, 5.636, 19.78], [2.126, 6.79, 23.421], [9.116, 5.541, 21.841], [7.378, 7.938, 23.848], [9.114, 0.29, 21.83], [0.376, 7.936, 23.844], [3.873, 9.508, 20.149], [0.375, 4.127, 22.318], [7.402, 9.475, 20.193], [9.032, 4.47, 18.404], [5.681, 2.188, 18.409], [5.628, 8.26, 22.032], [7.448, 1.445, 19.964], [2.125, 5.54, 21.838], [0.413, 9.974, 20.189], [10.421, 10.154, 14.68], [7.373, 2.685, 23.845], [7.375, 9.376, 22.313], [9.122, 3.014, 22.029], [0.317, 3.353, 18.341], [9.125, 8.26, 22.029], [0.374, 9.375, 22.314], [7.37, 0.243, 23.787], [2.36, 4.532, 18.0], [4.212, 8.238, 18.414], [5.453, 9.813, 18.042], [9.121, 1.54, 23.415], [5.624, 3.014, 22.032], [2.252, 0.26, 19.747], [5.627, 5.542, 21.839], [2.342, 9.778, 17.9], [3.767, 6.852, 19.904], [3.788, 2.964, 18.531], [0.622, 1.104, 15.896], [3.877, 0.24, 23.786], [2.127, 3.011, 22.026], [0.376, 2.684, 23.838], [9.022, 0.082, 19.638], [5.623, 0.291, 21.828], [3.876, 7.935, 23.843], [6.071, 7.258, 18.875], [2.126, 8.261, 22.029], [5.15, 4.736, 17.897], [5.627, 6.789, 23.426], [7.085, 4.409, 20.101], [3.323, 5.765, 16.413], [5.623, 1.536, 23.416], [7.157, 5.994, 16.48], [2.375, 7.084, 17.785], [0.367, 0.243, 23.786], [5.674, 0.469, 19.669], [3.871, 1.513, 19.952], [2.001, 5.848, 19.646], [9.753, 6.79, 16.9], [0.512, 7.153, 19.476], [9.35, 9.292, 18.08], [7.372, 5.494, 23.803], [9.124, 6.791, 23.425], [3.872, 2.683, 23.845], [3.876, 4.127, 22.32], [2.123, 0.288, 21.833], [0.658, 4.308, 20.113], [3.875, 5.493, 23.795], [3.855, 4.28, 20.176], [9.032, 5.115, 16.421], [8.484, 9.781, 14.815], [0.804, 8.712, 15.648], [9.416, 1.863, 18.564], [0.149, 3.985, 16.51], [8.706, 6.611, 19.665], [4.52, 2.169, 14.456], [2.388, 6.265, 14.861], [3.728, 8.481, 14.459], [7.239, 3.52, 16.645], [4.534, 7.411, 16.529], [2.313, 0.761, 16.557], [2.72, 3.211, 13.13], [9.183, 5.009, 14.721], [0.525, 3.186, 14.236], [3.088, 0.166, 15.121], [0.184, 6.709, 13.866], [7.118, 8.434, 16.705]]}, "structure_after_r2SCAN": {"cell_angstrom": [10.5, 10.5, 29.0], "elements": "O O Si O O O O Si O O O Si O O O Si O Si Si O O O O O O O Si O Si Si O O O Si O O Si O Si O Si O O O O Si O O Si O Si O O O O Si O O Si O O Si Si O O Si Si O Si Si O O O Hf O Hf O Hf Hf Hf Hf Hf O O O O O Hf O O O O O O O Hf O Hf O Hf O Hf O O Hf O Hf O Hf O O O Hf O O O O Hf O O O O O Hf O Hf Hf O O O Hf O Hf O O O O Hf O Hf O O O O Ti O O O O Sr Sr O Sr O O Ti O O Sr O Sr Sr", "tags": "011101100111100111110100110110010101000001100110000011000111101100001101111222121222221211121211222122211122121111222122121211211211111122222121111111111111111111", "positions_angstrom": [[8.967, 6.445, 8.195], [0.109, 8.999, 12.813], [3.009, 3.637, 11.632], [4.827, 6.764, 9.786], [9.405, 0.626, 8.081], [7.556, 8.516, 12.606], [9.132, 4.781, 10.219], [9.169, 3.607, 6.326], [5.308, 5.463, 5.367], [0.055, 4.677, 12.462], [5.708, 9.555, 14.302], [7.357, 7.126, 11.796], [3.683, 7.926, 11.811], [7.286, 8.563, 7.959], [1.901, 3.538, 7.608], [0.741, 10.293, 12.038], [8.613, 0.639, 10.582], [2.064, 4.353, 8.993], [9.653, 10.466, 9.555], [2.94, 9.43, 9.725], [4.008, 9.13, 7.448], [3.685, 4.622, 9.02], [6.119, 5.39, 7.8], [0.86, 5.498, 8.868], [4.77, 10.424, 11.363], [7.32, 0.728, 12.854], [3.455, 10.267, 8.443], [8.317, 5.936, 12.318], [3.47, 9.452, 11.24], [6.698, 5.622, 6.248], [3.082, 10.198, 5.286], [0.522, 0.083, 10.442], [2.336, 0.606, 7.619], [7.12, 9.755, 13.599], [7.866, 4.524, 5.901], [0.207, 0.944, 13.047], [9.377, 0.523, 6.454], [7.292, 7.122, 5.892], [1.704, 3.716, 6.005], [3.676, 7.601, 5.152], [1.979, 0.696, 6.025], [2.364, 10.097, 12.21], [5.861, 6.58, 12.13], [3.804, 6.419, 7.332], [4.608, 0.813, 8.966], [5.884, 4.647, 16.469], [6.45, 1.884, 10.637], [8.884, 2.026, 6.002], [8.414, 7.812, 8.869], [9.402, 3.874, 7.911], [4.685, 5.792, 8.523], [0.396, 0.261, 5.877], [1.868, 3.631, 10.432], [3.644, 5.191, 11.678], [2.661, 4.949, 5.443], [9.754, 5.168, 8.816], [0.123, 4.007, 5.644], [8.402, 3.05, 12.0], [7.762, 1.616, 11.546], [4.671, 4.552, 15.396], [7.624, 7.404, 10.234], [7.172, 8.71, 6.325], [9.125, 4.559, 11.817], [4.07, 2.51, 11.064], [8.358, 9.813, 5.956], [4.127, 9.036, 5.831], [3.829, 6.07, 5.749], [2.122, 2.226, 5.449], [4.461, 6.532, 11.351], [4.963, 1.318, 10.48], [5.762, 9.239, 5.659], [9.555, 8.864, 9.282], [1.505, 1.766, 18.535], [7.313, 2.896, 18.625], [3.117, 2.194, 16.572], [3.582, 9.25, 22.257], [0.081, 5.369, 23.737], [1.829, 1.414, 23.36], [0.228, 8.034, 17.547], [7.078, 4.006, 22.267], [5.121, 5.519, 19.734], [1.831, 6.666, 23.365], [8.82, 5.417, 21.785], [7.082, 7.814, 23.792], [8.818, 0.166, 21.774], [0.08, 7.812, 23.787], [3.578, 9.388, 20.091], [0.08, 4.003, 22.262], [7.113, 9.356, 20.13], [8.748, 4.367, 18.304], [5.392, 2.074, 18.362], [5.333, 8.136, 21.976], [7.161, 1.332, 19.905], [1.829, 5.416, 21.781], [0.117, 9.839, 20.127], [10.21, 10.116, 14.616], [7.078, 2.561, 23.789], [7.08, 9.252, 22.257], [8.827, 2.89, 21.973], [0.032, 3.242, 18.282], [8.829, 8.136, 21.973], [0.079, 9.251, 22.258], [7.075, 0.119, 23.731], [2.089, 4.442, 17.952], [3.939, 8.122, 18.386], [5.157, 9.714, 17.98], [8.826, 1.416, 23.359], [5.328, 2.89, 21.975], [1.954, 0.141, 19.694], [5.332, 5.418, 21.783], [2.035, 9.684, 17.847], [3.474, 6.73, 19.867], [3.502, 2.848, 18.501], [0.359, 1.051, 15.865], [3.582, 0.116, 23.73], [1.832, 2.887, 21.97], [0.08, 2.56, 23.782], [8.731, -0.04, 19.582], [5.327, 0.167, 21.771], [3.581, 7.811, 23.787], [5.778, 7.142, 18.83], [1.83, 8.137, 21.973], [4.883, 4.637, 17.849], [5.332, 6.665, 23.37], [6.802, 4.291, 20.042], [3.069, 5.672, 16.38], [5.328, 1.412, 23.36], [6.914, 5.891, 16.442], [2.112, 7.002, 17.746], [0.072, 0.119, 23.73], [5.384, 0.358, 19.616], [3.579, 1.386, 19.896], [1.71, 5.727, 19.595], [9.579, 6.674, 16.641], [0.185, 6.99, 19.359], [9.053, 9.131, 18.027], [7.077, 5.37, 23.747], [8.829, 6.667, 23.369], [3.577, 2.559, 23.789], [3.58, 4.003, 22.264], [1.827, 0.164, 21.777], [0.367, 4.181, 20.055], [3.58, 5.369, 23.739], [3.565, 4.163, 20.123], [8.796, 4.979, 16.32], [8.276, 9.72, 14.784], [0.582, 8.687, 15.593], [9.133, 1.751, 18.513], [-0.083, 3.903, 16.454], [8.386, 6.509, 19.624], [4.348, 2.046, 14.506], [2.114, 6.153, 14.846], [3.454, 8.428, 14.434], [6.926, 3.39, 16.589], [4.268, 7.335, 16.468], [2.034, 0.676, 16.526], [2.666, 3.154, 13.101], [8.888, 4.765, 14.623], [0.458, 3.138, 14.213], [2.825, 0.103, 15.083], [-0.105, 6.667, 13.958], [6.818, 8.355, 16.651]]}, "run_times": ["melt and quench of 2 cells with the learned potential PET-MAD, 64 runs (162 atoms): 2,042 to 5,028 s each on 4 vCPUs (AMD EPYC, Intel Xeon).", "r²SCAN relaxation, 128 runs (162 atoms): 118 to 1,230 s each on 16 vCPUs (AMD EPYC, Intel Xeon).", "HSE06 single point, 4 runs (162 atoms): 370 to 527 s each on 16 vCPUs (AMD EPYC)."]}